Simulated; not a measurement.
{"formula": "HfCrGa5", "space_group": "P4/mmm", "property": "magnetic moments under pressure", "method": {"name": "r²SCAN, from cells of slightly less and more volume with the shape and atoms relaxed, at 0 K", "program": "dft", "known_error": "In our tests of r²SCAN on three strongly magnetic metals, the net moment's fall with pressure was within 12% of the measured one in two of them, but three times too small in YFe₂, and in 29 crystals whose d ln m/d ln V was 1 or more, another meta-GGA found no magnetic order in half, and typically differed by a factor of two in the rest."}, "notes": ["The values leave out spin–orbit coupling.", "The remaining notes are on the crystal's structure and ground state.", "r²SCAN puts the magnetic metals Cr, Fe and Co too low in energy beside many of their compounds, so one that has been made can seem unstable, most of all where that element is among its competing phases.", "r²SCAN can give a metal moments that are too large, or that the real one lacks, and can choose the wrong order."], "caution": "The crystal's structure or ground state is in some doubt; see the notes after the results.", "values": {"log_moment_slope_with_log_volume": 1.56, "hydrostatic_bulk_modulus_GPa": 96.4}, "structure": {"cell": {"a": 4.051, "c": 7.127}, "sites": [["Hf", "1a", 0, 0, 0], ["Cr", "1b", 0, 0, 0.5], ["Ga", "1c", 0.5, 0.5, 0], ["Ga", "4i", 0, 0.5, 0.2894]], "relaxed_in": "r²SCAN", "starting_structure": "a guess, made by putting other elements into a known structure and scaling its cell"}, "ground_state": {"method": "r²SCAN", "program": "dft", "energy_above_hull_meV_per_atom": 57, "magnetic_order": "antiferromagnetic"}, "notes_on_the_results": {"notes": ["With 2% less and more volume (steps of 0.02 in ln V), and the shape and atoms relaxed, in the same magnetic order, the pressure changes by +2.03 and −1.83 GPa, which is a bulk modulus of 96.4 GPa. Each 1% of volume changes a by 0.36% and c by 0.29%.", "The integral of the spin density's size, which is 0.49 μB per atom, changes by −3.12% when squeezed and by +3.11% when stretched, so d ln m/d ln V is 1.56.", "The remaining notes are on the crystal's structure and ground state.", "Against the structure on which the magnetic orders were first compared, the lowest one's relaxation strains the crystal by up to 2.4%."]}, "run_times": {"this_property": ["r²SCAN relaxation in a fixed cell, 7 runs (14 atoms, 392 k-points, spin-polarised): from 28 s (1 step) to 47 s (3 steps) on 16 vCPUs, summing to 4.4 min."]}}